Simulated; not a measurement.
{"formula": "Mg3Ir4Si", "space_group": "I4/mmm", "property": "electric field gradients and quadrupole couplings", "method": {"name": "r²SCAN", "program": "dft", "known_error": "These runs use's own PAW data, which differ from the ground state's."}, "notes": ["The gradients are for atoms at rest. Vzz is the tensor's principal value of largest size. A coupling is the size of eQVzz/h, for the isotope's tabulated quadrupole moment Q (Stone, IAEA, INDC(NDS)-0833, 2021). A site's number counts its element's sites in the structure's order.", "Spin–orbit coupling is left out, which can move the gradients at and beside Ir. In our tests it moved some heavy elements' by next to nothing, and Bi's in Bi₂Se₃ by over half."], "caution": "Some of these results are doubtful; see the notes after them.", "values": {"sites": {"Mg1": {"Vzz_1e21_V_per_m2": -0.73, "asymmetry": 0.0, "isotope": "25Mg", "quadrupole_coupling_size_MHz": 3.49, "highest_NQR_line_MHz": 1.05}, "Mg2": {"Vzz_1e21_V_per_m2": 0.35, "asymmetry": 0.0, "isotope": "25Mg", "quadrupole_coupling_size_MHz": 1.68, "highest_NQR_line_MHz": 0.505}, "Ir": {"Vzz_1e21_V_per_m2": -3.57, "asymmetry": 0.41, "Vzz_axis": "at right angles to c", "isotope": "191Ir", "quadrupole_coupling_size_MHz": 70.3, "highest_NQR_line_MHz": 36.1}, "Si": {"Vzz_1e21_V_per_m2": 0.16, "asymmetry": 0.0}}}, "structure": {"cell": {"a": 4.268, "c": 12.292}, "sites": [["Mg", "2a", 0, 0, 0], ["Mg", "4e", 0, 0, 0.2479], ["Ir", "8g", 0, 0.5, 0.1177], ["Si", "2b", 0, 0, 0.5]], "relaxed_in": "r²SCAN", "starting_structure": "a guess, made by putting other elements into another crystal's structure, and relaxing or resizing it with learned potentials"}, "ground_state": {"method": "r²SCAN", "program": "dft", "energy_above_hull_meV_per_atom": 23, "magnetic_order": "none"}, "notes_on_the_results": {"notes": ["By Löwdin's projections in the DFT code, Ir's d orbitals hold 8.44 electrons, and dxy + dx²−y² − (dxz + dyz)/2 − dz² is −0.10, with z along the axis of Vzz. These counts move charge from anions to cations, so they compare only between sites with like neighbours, and to about 0.03 electron. A positive imbalance makes Vzz more positive, but uneven p orbitals, which aren't counted, often outweigh it.", "The gradient at Ir is less sure than the known error says.", "At Mg1, Mg2 and Si, a coarser mesh of k-points may change the gradient by up to a quarter, or by 0.04 × 10²¹ V/m² where it is small."]}, "run_times": {"this_property": ["r²SCAN single point with electric field gradients (8 atoms, 4,000 k-points): 47 s on 4 vCPUs (Intel Xeon).", "r²SCAN single point with electric field gradients on a coarser k-mesh as a check (8 atoms, 1,728 k-points): 35 s on 4 vCPUs (Intel Xeon).", "r²SCAN single point (8 atoms, 800 k-points): 16 s on 4 vCPUs (AMD EPYC).", "Together these used 6.5 vCPU-minutes."]}}